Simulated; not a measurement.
{"formula": "Ni3PtSi4", "space_group": "Pmm2", "property": "optical response and colour of a metal", "method": {"name": "r²SCAN", "program": "dft", "known_error": "In our tests on 21 metals, its reflectance near 633 nm missed the measured one by 4 percentage points in the median, but by 19 to 28 in copper, TiN and AuAl₂, and in an earlier test by 38 in VN."}, "notes": ["The spectrum is that of independent particles, without local fields or spin–orbit coupling. The free electrons' damping isn't calculated, but taken as 0.1 eV. The transitions between bands are smeared by 0.1 eV, and their lifetimes, which would smooth peaks and dips, are left out.", "A reflectance is a flat surface's at normal incidence, and the colour is that of its mirror reflection in daylight. They and ε are means over polarisations. The film is free-standing and has that mean ε, and the sunlight is AM1.5G. The sphere is far smaller than the wavelength, and a value for a range is a mean over photon energy.", "The lowest plasmon is taken as the first energy at which ε₁ rises through zero with an ε₂ under 2, or under 5 if that zero is sharp. The strongest peak of energy loss can lie far higher. Over 8 eV ε₁ often grazes zero, so the plasmon can be many eV wide, and another zero could have counted. Its energy hasn't been tested against measurement."], "caution": "The crystal's structure or ground state is in some doubt; see the notes after the results.", "structure": {"cell": {"a": 3.322, "b": 6.149, "c": 4.771}, "sites": [["Ni", "1a", 0, 0, 0], ["Ni", "2h", 0.5, 0.2373, 0.3245], ["Pt", "1b", 0, 0.5, 0.9993], ["Si", "1a", 0, 0, 0.5008], ["Si", "1b", 0, 0.5, 0.4958], ["Si", "2h", 0.5, 0.2327, 0.8119]], "relaxed_in": "r²SCAN", "starting_structure": "a calculated one from the Open Quantum Materials Database"}, "values": {"unscreened_plasma_energy_of_free_electrons_eV": 4.57, "least_unscreened_plasma_energy_over_polarisations_eV": 3.97, "polarisation_of_plasmon_and_onset": "along c", "lowest_plasmon_eV": 21.85, "interband_onset_eV": null, "reflectance_percent": {"450 nm": 48, "550 nm": 50, "633 nm": 53, "650 nm": 53}, "permittivity_at_633_nm": {"ε1": 4.5, "ε2": 24}, "interband_ε2": {"0.5 eV": 20, "0.75 eV": 28, "1 eV": 24, "1.25 eV": 22, "1.5 eV": 22, "2 eV": 23, "3 eV": 15, "5 eV": 13}, "colour_CIELAB": {"L*": 77, "a*": 0, "b*": 3, "C*": 3}, "sunlight_absorbed_by_an_opaque_piece_percent": 46, "daylight_through_a_10_nm_film_percent": 22, "width_of_hyperbolic_range_eV": 0.0, "absorption_of_a_small_sphere_in_water_um2_per_um3": {"400 to 700 nm": 12, "700 to 1350 nm": 5.3}, "mean_interband_ε2_from_800_to_2500_nm": 24}, "ground_state": {"method": "r²SCAN", "program": "dft", "energy_above_hull_meV_per_atom": 104, "magnetic_order": "none"}, "notes_on_the_results": {"notes": ["The free electrons' plasma energy is 4.57 eV (4.5 along a, 4.0 along b and 5.2 along c). The plasmon is given for light polarised along c, where the crystal conducts best. That polarisation's ε₁ first rises through zero at 1.15 eV, but with an ε₂ of 14 that is too damped to count as a plasmon. The lowest zero that is sharp, or has little loss, is the plasmon at 21.85 eV.", "Up to 8 eV, the mean ε₂ of the transitions between bands has a local peak of 28 at 0.8 eV. For light polarised along c, the ε₂ of the transitions between bands is already over 1 at 0.3 eV, the lowest energy that is looked at, so no onset is given. A clear window, in which it stays under 1 just above the plasmon, is looked for only where the plasmon lies under 5 eV.", "At 633 nm, by axis, ε is 7.8 + 25i along a, 0.59 + 30i along b and 5.2 + 16i along c. Depending on the polarisation, it reflects 53% along a, 60% along b and 46% along c, a contrast of 14 points.", "The absorption of a small sphere of it in water has no strong, clear peak between 0.5 and 5 eV, but rises to 39 μm² per μm³ by 5 eV. The sphere's plasmon needs ε₁ near −3.5 and a small ε₂.", "From 1.99 eV to 2.93 eV, ε₁ is negative for one polarisation and positive for another, and that is the widest of several such stretches. But to count as hyperbolic it has to be larger in size than ε₂ in both, and no such range is 0.05 eV wide. Within that stretch it comes nearest at 2.48 eV, where ε is 4.8 + 21i along a, −4.9 + 19i along b and 6.4 + 12i along c.", "The remaining notes are on the crystal's structure and ground state.", "Another structure of this formula, one built by analogy with a form of Ni₃PtGe₄, in space group Pm, lies 96 meV per atom below the crystal."]}, "run_times": {"this_property": ["r²SCAN single point with independent-particle optics (8 atoms, 600 k-points, 52 empty bands): 51 min on 4 vCPUs (AMD EPYC)."]}}